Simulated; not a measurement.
{"formula": "MgTeO4", "space_group": "P2_1/c", "property": "lattice thermal conductivity", "of": {"temperature_K": 600}, "method": {"name": "the phonons' Boltzmann equation with three-phonon, four-phonon and isotope scattering, and wave-like tunnelling between branches, on forces from r²SCAN", "program": "The DFT code, phono3py 4.13 and FourPhonon 1.3, with our own scripts for the force constants", "known_error": "In our test of r²SCAN near 300 K on 44 crystals that are bonded in three dimensions, it lay typically 13% above single crystals' measured values and 50% above polycrystals', and one in ten was off by a factor of 2."}, "notes": ["The crystal is taken as perfectly ordered, and any mixing of its elements on one kind of site, as in a solid solution, would usually lower the conductivity, and greatly if their masses differ widely.", "The conductivity is a mean over directions, for the perfect lattice as it is at 0 K, whether or not that survives to this temperature.", "The force constants were fitted to the forces in 118 randomly displaced supercells, with Born charges found by perturbation theory with r²SCAN.", "The strongest bonds set the cubic forces' share, which says little of a loosely held atom.", "The carriers' medians are weighted by the heat that each mode carries, and that of the free path needn't be the product of the other two. These medians follow whichever modes still carry the heat, so more scattering can raise them.", "Branches are counted from the lowest at each wavevector.", "The phonons' mesh has 729 wavevectors, and a listed mode's share of the heat is that of all its equivalent wavevectors together. The modes nearest Γ also stand for the longer waves that the mesh misses, so their shares, and those of the lowest frequencies, depend on the mesh.", "Tunnelling between branches is in the conductivity, and is left out of the shares of the heat and of the medians.", "An element's sites are numbered in the order in which the structure lists them.", "Wavevectors q are in the reciprocal axes of the conventional cell.", "The values leave out spin–orbit coupling.", "The remaining notes are on the crystal's structure and ground state.", "The gap in r²SCAN is typically 20 to 30% too narrow, by our tests."], "structure": {"cell": {"a": 5.581, "b": 4.675, "c": 5.561, "beta": 112.76}, "sites": [["Mg", "2a", 0, 0, 0], ["Te", "2d", 0.5, 0, 0.5], ["O", "4e", 0.1787, 0.1785, 0.3665], ["O", "4e", 0.3539, 0.7196, 0.6717]], "relaxed_in": "r²SCAN", "starting_structure": "a calculated one from the Alexandria database"}, "values": {"conductivity_W_per_m_K": 8.5, "conductivity_by_axis_W_per_m_K": {"a": 6.3, "b": 8.1, "c": 11}, "principal_conductivities_W_per_m_K": [6.2, 8.1, 11], "isotopically_pure_conductivity_W_per_m_K": 8.6, "conductivity_in_100_nm_grains_W_per_m_K": 6.4, "conductivity_by_axis_within_one_100_nm_grain_W_per_m_K": {"a": 4.7, "b": 6.3, "c": 8.3}, "frequency_below_which_heat_is_carried_in_100_nm_grains_cm-1": {"50%": 115, "90%": 296}, "percent_of_heat_by_the_lowest_three_branches_in_100_nm_grains": 70, "lattice_thermal_diffusivity_mm2_per_s": 2.5, "isochoric_heat_capacity_MJ_per_m3_K": 3.37, "heat_carriers": {"median_free_path_nm": 21, "median_speed_km_per_s": 4.0, "median_lifetime_ps": 4.9, "percent_of_heat_capacity_that_carries_half_the_heat": 1.4}, "frequency_below_which_heat_is_carried_cm-1": {"50%": 101, "90%": 246}, "percent_of_heat_by_frequency_cm-1": {"0 to 50": 15, "50 to 100": 34, "100 to 150": 27, "150 to 200": 11, "200 to 250": 4, "250 to 300": 2, "300 to 350": 2, "350 to 400": 2, "over 400": 4}, "percent_of_heat_by_branch": {"1": 34, "2": 23, "3": 21, "4": 5, "5": 3, "6": 2, "7 to 36": 13}, "modes_that_carry_the_most_heat": [{"branch": 3, "at": "q = (0, 0, 1/9)", "equivalent_wavevectors": 2, "frequency_cm-1": 56, "speed_km_per_s": 7.7, "lifetime_ps": 24, "percent_of_heat": 2.5}, {"branch": 1, "at": "q = (1/9, 1/9, 0)", "equivalent_wavevectors": 4, "frequency_cm-1": 42, "speed_km_per_s": 4.4, "lifetime_ps": 34, "percent_of_heat": 2.2}, {"branch": 3, "at": "q = (1/9, 0, 0)", "equivalent_wavevectors": 2, "frequency_cm-1": 53, "speed_km_per_s": 7.3, "lifetime_ps": 21, "percent_of_heat": 1.9}, {"branch": 3, "at": "q = (0, 1/9, 1/9)", "equivalent_wavevectors": 4, "frequency_cm-1": 84, "speed_km_per_s": 7.7, "lifetime_ps": 8.9, "percent_of_heat": 1.7}, {"branch": 1, "at": "q = (1/9, 1/9, −1/9)", "equivalent_wavevectors": 4, "frequency_cm-1": 33, "speed_km_per_s": 2.9, "lifetime_ps": 64, "percent_of_heat": 1.7}, {"branch": 2, "at": "q = (0, 0, 1/9)", "equivalent_wavevectors": 2, "frequency_cm-1": 38, "speed_km_per_s": 5.3, "lifetime_ps": 28, "percent_of_heat": 1.4}, {"branch": 1, "at": "q = (1/9, 0, −1/9)", "equivalent_wavevectors": 2, "frequency_cm-1": 34, "speed_km_per_s": 4.4, "lifetime_ps": 38, "percent_of_heat": 1.3}, {"branch": 1, "at": "q = (0, 0, 1/9)", "equivalent_wavevectors": 2, "frequency_cm-1": 31, "speed_km_per_s": 4.3, "lifetime_ps": 40, "percent_of_heat": 1.3}], "heat_capacity_weighted_anharmonic_linewidth_percent_of_frequency": 2.2, "cubic_forces_at_classical_thermal_displacements_percent_of_harmonic": 18, "four_phonon_percent_of_heat_carrying_phonons_scattering": 7, "tunnelling_percent_of_conductivity": 5}, "ground_state": {"method": "r²SCAN", "program": "dft", "energy_above_hull_meV_per_atom": 0, "magnetic_order": "none"}, "notes_on_the_results": {"notes": ["The direction of the lowest principal value lies 9° from a.", "The conductivity would be 7% higher without four-phonon scattering, and 1% higher in the relaxation-time approximation.", "Our own correction for the longest sound waves, which phono3py's mesh samples poorly, gives 10% of the conductivity.", "The grains' walls are taken to scatter every phonon. The conductivity in grains includes 0.45 W/(m K) of tunnelling, which was calculated again with the walls' scattering added to the modes' widths. The values by axis within one grain include tunnelling.", "Tunnelling isn't calculated again for the mean values without four-phonon scattering and with one isotope of each element, but is held at 0.44 W/(m K).", "By the fitted force constants, the lowest optical mode at Γ is 122 cm⁻¹, with 100% of its kinetic energy on O (73% on O2 and 27% on O1); and the lowest mode of the waves that double the cell, at q = (1/2, 0, 0), is 85 cm⁻¹, moving the atoms mostly along c, with 80% of its kinetic energy on Te and 20% on O (14% on O2). A mode can be low because its atoms are heavy, so these shares needn't show which atom is held most loosely.", "A separate calculation of its harmonic spectrum, by frozen waves, found no imaginary mode at its own wavevectors."]}, "run_times": {"this_property": ["Drawing of randomly displaced supercells: 2 s on 4 vCPUs (AMD EPYC).", "r²SCAN single point, 48 runs: from 5 s to 20 s (both of those: 60 atoms, 2×2×2 k-mesh) on 16 vCPUs, summing to 7.3 min.", "r²SCAN single point, 74 runs: from 8 s (36 atoms, 6 k-points) to 19 s (60 atoms, 6 k-points) on 4 vCPUs (AMD EPYC), summing to 18 min.", "r²SCAN DFPT permittivity and Born charges with their ground state (12 atoms, 96 k-points, further k-points of its own for the field's response): 31 s on 16 vCPUs (AMD EPYC).", "phono3py and FourPhonon, phonon Boltzmann transport with three-phonon scattering and randomly sampled four-phonon processes, after a fit of force constants to given forces (12 atoms, 729 three-phonon q-points): 7.8 min on 16 vCPUs (Intel Xeon).", "Together these used 5.4 vCPU-hours."]}}